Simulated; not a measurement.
{"formula": "K2Mg(SO4)2·6H2O", "space_group": "P2_1/c", "property": "lattice thermal conductivity", "of": {"temperature_K": 300}, "method": {"name": "the phonons' Boltzmann equation with three-phonon, four-phonon and isotope scattering, and wave-like tunnelling between branches, on forces from r²SCAN", "program": "The DFT code, phono3py 4.13 and FourPhonon 1.3, with our own scripts for the force constants", "known_error": "In our tests near 300 K, some in PBEsol, crystals that were too anharmonic for this method or had imaginary modes came out at 0.3 to 4 times the measured value."}, "notes": ["An element's sites are numbered in the order in which the structure lists them.", "Wavevectors q are in the reciprocal axes of the conventional cell.", "The remaining notes are on the crystal's structure and ground state.", "The gap in r²SCAN is typically 20 to 30% too narrow, by our tests."], "caution": "Some of these results are doubtful; see the notes after them.", "structure": {"cell": {"a": 6.131, "b": 12.131, "c": 9.009, "beta": 104.36}, "sites": [["K", "4e", 0.3408, 0.1582, 0.6329], ["Mg", "2a", 0, 0, 0], ["H", "4e", 0.0048, 0.6914, 0.6426], ["H", "4e", 0.0751, 0.6014, 0.7694], ["H", "4e", 0.0906, 0.1235, 0.2519], ["H", "4e", 0.3217, 0.0859, 0.2218], ["H", "4e", 0.3362, 0.6453, 0.5261], ["H", "4e", 0.342, 0.5605, 0.3959], ["S", "4e", 0.2791, 0.6337, 0.088], ["O", "4e", 0.0289, 0.1157, 0.8314], ["O", "4e", 0.0554, 0.6708, 0.1058], ["O", "4e", 0.1676, 0.1086, 0.1711], ["O", "4e", 0.2536, 0.5757, 0.9407], ["O", "4e", 0.296, 0.5694, 0.4918], ["O", "4e", 0.3841, 0.5573, 0.2146], ["O", "4e", 0.4305, 0.7303, 0.0951]], "relaxed_in": "r²SCAN", "starting_structure": "a measured one from the Crystallography Open Database"}, "values": {"conductivity_W_per_m_K": null}, "ground_state": {"method": "r²SCAN", "program": "dft", "energy_above_hull_meV_per_atom": 0, "magnetic_order": "none"}, "notes_on_the_results": {"notes": ["The conductivity isn't settled, since the calculation gives its phonons a mean width of 19.3% of their frequencies, counting none as over 100%, which is too wide for the method, whose limit is 8%. That width may be the method's error, since the crystal has stiff bonds, with phonons up to 3523 cm⁻¹, and where such bonds swing, as in a molecular ion, this method can overstate four-phonon scattering. Without four-phonon scattering, whose calculated rates are unsure once they are so high, the mean width would be 5.8%. The fitted force constants give no imaginary phonon.", "The solution itself came to 1.01 W/(m K), as a mean over directions. That and the figures below may be far off, and count as no values. In our tests, crystals that were too anharmonic mostly came out at 0.4 to 0.9 times their measured conductivities, but CuI at 4 times. The force constants were fitted to the forces in 70 randomly displaced supercells, with Born charges found by perturbation theory with r²SCAN.", "By direction, the solution came to 0.81 W/(m K) along a, 1.07 along b and 1.11 along c.", "The heat capacity is 2.11 MJ/(m³ K). In displacements as large as classical thermal motion's, the cubic forces are 17% of the harmonic ones. The strongest bonds set that figure, which says little of a loosely held atom. Over all the modes, most of which carry little heat, the phonons' widths are on average 19.3% of their frequencies, and would be 5.8% without four-phonon scattering. Four-phonon collisions make 41% of the scattering of those that carry the heat.", "Half of the heat is carried by phonons below 44 cm⁻¹, and nine tenths below 215, in a spectrum that reaches 3523 and whose widest gap runs from 1686 to 3297. Half is carried by free paths of over 1.5 nm, in modes that hold 0.94% of the heat capacity. Half is carried by phonons that are faster than 1.7 km/s, and half by those that live longer than 0.94 ps. These medians follow whichever modes still carry the heat, so more scattering can raise them.", "By frequency, in steps of 50 cm⁻¹ from zero, the shares of the heat are 55, 18, 8, 7, 4, 3 and 1%, with 5% above 350. By branch, counted from the lowest at each wavevector, the first 6 carry 26, 19, 6, 3, 8 and 1%, and the other 180 together 37%.", "These are the 8 modes with the largest shares of the heat on this mesh of 45 wavevectors, each with its number of equivalent wavevectors, its frequency, speed and lifetime, and their joint share: branch 1 at q = (0, 1/3, 0), ×2, 18 cm⁻¹, 2.0 km/s, 8.6 ps, 9.8%; branch 2 at q = (0, 1/3, 1/3), ×4, 40 cm⁻¹, 2.2 km/s, 2.0 ps, 6.2%; branch 2 at q = (0, 1/3, 0), ×2, 20 cm⁻¹, 2.0 km/s, 4.4 ps, 5.2%; branch 2 at q = (1/5, 0, 0), ×2, 31 cm⁻¹, 2.8 km/s, 1.5 ps, 4.2%; branch 1 at q = (1/5, 1/3, 0), ×4, 30 cm⁻¹, 1.9 km/s, 1.8 ps, 3.9%; branch 5 at q = (0, 0, 1/3), ×2, 54 cm⁻¹, 2.9 km/s, 1.1 ps, 3.7%; branch 1 at q = (1/5, 0, 0), ×2, 23 cm⁻¹, 2.0 km/s, 2.3 ps, 3.1%; branch 5 at q = (0, 1/3, 0), ×2, 44 cm⁻¹, 3.0 km/s, 1.0 ps, 2.6%. The modes nearest Γ also stand for the longer waves that the mesh misses, so their shares, and those of the lowest frequencies, depend on the mesh. The four-phonon rates are sampled at random, so the lifetime and share of a mode that is scattered mostly that way can be far off.", "It would be 20% higher without four-phonon scattering, the same with one isotope of each element, and the same by relaxation times. Tunnelling between modes gives 85% of it, or 0.86 W/(m K), which is left out of the shares of the heat above. Our own correction for the longest sound waves, which phono3py's mesh samples poorly, gives 3% of the conductivity. In grains of 100 nm, whose walls scatter every phonon, it is 1.00 W/(m K), or 99% as much. That includes 0.86 W/(m K) of tunnelling, which was calculated again with the walls' scattering added to the modes' widths. Of the heat in those grains, tunnelling aside, half is carried below 44 cm⁻¹ and nine tenths below 218, and the lowest three branches carry 49%. With tunnelling, the conductivity within such a grain is 0.81 W/(m K) along a, 1.06 along b and 1.11 along c. Tunnelling isn't calculated again for the mean values without four-phonon scattering and with one isotope of each element, but is held at 0.86 W/(m K).", "By the fitted force constants, the lowest optical mode at Γ is 46 cm⁻¹, moving the atoms mostly along a, with 61% of its kinetic energy on O (12% on O4 and 10% on O3), 16% on S and 14% on K; and the lowest mode of the waves that double the cell, at q = (0, 1/2, 0), is 27 cm⁻¹, moving the atoms mostly along a, with 56% of its kinetic energy on O, 20% on K and 16% on S. Under 40 cm⁻¹ the fit can be off by tens of cm⁻¹, and can hide a weak instability. A mode can be low because its atoms are heavy, so these shares needn't show which atom is held most loosely.", "At 300 K its phonons are strongly damped. Heat then also shifts their frequencies, which is left out, and can change the value by a third or more. The widths and the four-phonon share may be too high, and the conductivity too low, since the crystal has stiff bonds, with phonons up to 3523 cm⁻¹, and where such bonds swing, as in a molecular ion, this method can overstate four-phonon scattering. Hydrogen's zero-point motion is large, and its effect on the force constants is left out. In our test, r²SCAN gave LiH 1.5 times its measured conductivity, and NaH 3 times a pressed pellet's.", "A separate calculation of its harmonic spectrum, by frozen waves, found no imaginary mode at its own wavevectors."]}, "run_times": {"this_property": ["Drawing of randomly displaced supercells: 13 s on 4 vCPUs (AMD EPYC).", "r²SCAN single point, 74 runs: from 7 s (186 atoms, 1 k-point) to 77 s (310 atoms, 4 k-points) on 16 vCPUs, summing to 31 min.", "r²SCAN DFPT permittivity and Born charges with their ground state (62 atoms, 20 k-points, further k-points of its own for the field's response): 39 s on 16 vCPUs (Intel Xeon).", "phono3py and FourPhonon, phonon Boltzmann transport with three-phonon scattering and randomly sampled four-phonon processes, after a fit of force constants to given forces (62 atoms, 45 three-phonon q-points): 30 min on 32 vCPUs (Intel Xeon).", "Together these used 25 vCPU-hours."]}}